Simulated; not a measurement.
{"reaction": "[TiO(SO₄)(H₂O)₄] + HSO₄⁻ + H⁺ ⇌ [Ti(SO₄)₂(H₂O)₄] + H₂O", "what": "Exchange of hydroxide, oxide or water for HSO₄⁻, and a proton, to give Ti(IV) with 2 × sulfate, at a net charge of 0", "ligand": {"name": "sulfate", "as_a_neutral_molecule": "H₂SO₄", "SMILES_without_its_movable_protons,_and_with_its_donors_numbered": "[O-:1]S([O-:2])(=[O:3])=[O:4]"}, "about": "An equilibrium in water at 25 °C and infinite dilution, of the sort that decides what wet etches, cleans and polishes dissolve and keep in solution. A complex here has one central atom, and is given in its lowest form found, with whatever number of bound waters that has. Ions and ligands are crossed to fill series, so many of these species would really precipitate, polymerise or react further, or form too slowly to be seen, and none of that is considered.", "series": ["Exchange of hydroxide, oxide or water for HSO₄⁻, and a proton, to give M(IV) with 2 × sulfate, at a net charge of 0", "Exchange of hydroxide, oxide or water for L, with a charge of −1, and a proton, to give Ti(IV) with 2 × L, at a net charge of 0", "Exchange of hydroxide, oxide or water for HSO₄⁻, and a proton, to give Ti(IV) with n × sulfate, at a net charge of 0", "Exchange of hydroxide, oxide or water for HSO₄⁻, and a proton, to give Ti(IV) with 2 × sulfate, at a net charge of q"], "method": {"solvent": "There are two models of the water, both inside a continuum. The fuller one gives each solute 12 explicit outer waters, beyond any that are bound to its centre. The other has no outer waters. The continuum has no hydrogen bonds, and hydrates small or highly charged ions too weakly, so without outer waters a reaction that neutralises charge is often too favourable by many powers of ten.", "structures": "The learned potential OrbMol-v2, with a cheap continuum and corrections from DFT, searched the number of bound waters, the donors, the protons' places, the shape and the conformation. The lowest forms were then relaxed in B3LYP-D4 by PySCF, in C-PCM water with SMD's radii, with def2-SVP on H to F, def2-TZVP on heavier atoms (less the main groups' f functions), and diffuse functions on N, chalcogens and halogens. They were ranked by their free energy in ωB97M-V, the main method, less 8 kJ/mol for each bound water, which is our estimate of its gain from outer waters. The lowest was given outer waters, as were any close second and any likely form with one or two more bound waters, which may last only among outer ones. The lowest of those was then taken, by that method and the potential's vibrations, or by DFT's own where those were in doubt. It's used in every method. The model with no outer waters uses the form from which that cluster was begun, which needn't be its own lowest. Except under its clusters, a species is described below as it is with no outer waters.", "outer_waters": "The learned potential searched about 250 arrangements of the outer waters on that form, and B3LYP-D4 relaxed the whole of the likeliest cluster in which the solute keeps its protons and ligands. Its vibrations are from one-sided differences of DFT's forces, less the potential's estimate of their anharmonic error. A solute X has the chemical potential of X(H₂O)₁₂, less that of (H₂O)₁₂ at a twelfth of the liquid's concentration. One minimum so stands for the liquid's many arrangements. Bound waters may come off as it relaxes, which leaves more than 12 outer ones, and those further ones are subtracted at water's own chemical potential. The solute's conformation isn't searched again among the waters, so it may keep an inner hydrogen bond that they would really open. A free ligand, or an ion with only water's ligands, usually has the mean of two or three independent searches. Any CCSD(T) value with outer waters is ωB97M-V's, plus what CCSD(T) changes in the reaction without them, in which each proton is for this counted as H₃O⁺ less H₂O. There is none if a species has another form among the waters.", "free_energies": "All methods share the terms for nuclear motion: a rigid rotor with B3LYP-D4's unscaled harmonic vibrations, from differences of its forces, with Grimme's free-rotor entropy for modes under about 100 cm⁻¹. Small imaginary wavenumbers, which waters' nearly free turns often give, count as real. The terms include the spin's multiplicity and the symmetry number, which for a complex and its clusters is that of its donors on the nearest ideal polyhedron, halved if it's chiral and its ligand isn't. A linear complex has the whole molecule's, if that is larger. Other forms, conformers and orbital degeneracy aren't counted. Solutes are at 1 mol/L, and water is the pure liquid.", "stand_ins": "So it searched again, with a closed-shell element standing in for the centre, for the outer waters of [TiO(SO₄)(H₂O)₄], and for the outer waters of [Ti(SO₄)₂(H₂O)₄]. DFT relaxed both results with the real element, and the second was taken if it was clearly lower or a new form.", "further_searches": "DFT also relaxed a form of [Ti(SO₄)₂(H₂O)₄] that was taken from a like ion or from a second search, and compared it with outer waters.", "energies": "Final energies are single points by PySCF, in the def2-TZVPD basis with density fitting, in SMD's continuum of water at 25 °C, with SMD18's radii for Br and I and at least 2 Å for each metal. Elements past Kr have def2's scalar-relativistic core potentials, and there is no other relativity, no spin–orbit coupling and no counterpoise correction. The second continuum is C-PCM, with 1.2 times the van der Waals radii (1.32 Å for H, and at least 2.4 Å for metals) and no surface tensions. The values in a vacuum are on the same structures. There most ions with two or more negative charges don't bind their last electrons, which only the basis holds in.", "water": "With outer waters, a water molecule's chemical potential is the step from (H₂O)₁₂ to (H₂O)₁₃, by the means of about 16 searches of each. Without them, it's that of one molecule in the continuum, at 55.34 mol/L.", "protons": "With outer waters, the proton's chemical potential is calculated, as the step from (H₂O)₁₂ to H⁺(H₂O)₁₂. Without them it isn't calculated: its hydration free energy is −1112.5 kJ/mol, which Tissandier and colleagues derived from measurements (as given by Kelly, Cramer and Truhlar, J. Phys. Chem. B 111, 408).", "properties": "Charges, spins and Wiberg's bond orders are of ωB97M-V's orbitals in SMD, in intrinsic atomic orbitals that are built on the free atoms' Hartree–Fock orbitals. The frontier levels are that calculation's too, where the lowest empty one is often a diffuse state, and the dipole is about the centre of mass.", "tests": "Of 464 species that were searched again with twice the starts, 13 came out over 14 kJ/mol lower with outer waters, which is 2.5 powers of ten in a constant, and 13 as much higher. The largest fall was 25 kJ/mol. Of 925 searches of outer waters on ions that had several, 1 ended over 25 kJ/mol above their middle one, or the lower of two. Such a stray is left out, but wouldn't be noticed in a complex with a ligand, which nearly always has only one. In 189 reactions with no outer waters, ωB97M-V/def2-QZVPPD was 2.9 kJ/mol from the main method on average (4.2% of their free energies' mean size). In 189 reactions with no outer waters, ωB97M-V by Psi4 was 0.9 kJ/mol from the main method on average (1.3% of their free energies' mean size).", "runs": "The runs below include those on rival forms, whose warnings needn't apply to the forms that are used."}, "results": [{"model": "with 12 outer waters", "equation": "[TiO(SO₄)(H₂O)₄] + HSO₄⁻ + H⁺ ⇌ [Ti(SO₄)₂(H₂O)₄] + H₂O", "known_error": "We found too few measured constants of this sort to check it. As a rough guide, this is the check of our binding constants. Against 553 binding constants that were measured, or follow from measured constants, ωB97M-V's values with 12 outer waters were 2.5 powers of ten off on average (50% of their mean size), with a mean error of +1.8.", "scatter": "Independent searches of one solute's outer waters scatter by about 6 kJ/mol, which here is a standard deviation of about 1.5 in the value.", "log₁₀ K of exchange": {"ωB97M-V": -4.1, "PBE0-D3(BJ)": -5.1, "r²SCAN-D4": -3.1}, "agreement": "The 3 methods agree in sign, and span 2.0, or 49% of ωB97M-V's value. They share the structures and the model of the water, whose errors aren't in that spread."}, {"model": "with no outer waters", "equation": "[TiO(SO₄)(H₂O)₄] + HSO₄⁻ + H⁺ ⇌ [Ti(SO₄)₂(H₂O)₄] + H₂O", "known_error": "We found too few measured constants of this sort to check it. As a rough guide, this is the check of our binding constants. Against 553 binding constants that were measured, or follow from measured constants, ωB97M-V's values with no outer waters were 9.3 powers of ten off on average (185% of their mean size), with a mean error of +9.3.", "log₁₀ K of exchange": {"ωB97M-V": -8.1, "PBE0-D3(BJ)": -4.5, "r²SCAN-D4": -2.8, "LC-ωPBE-D3(BJ)": -6.6}, "agreement": "The 4 methods agree in sign, and span 5.3, or 65% of ωB97M-V's value. They share the structures and the model of the water, whose errors aren't in that spread.", "in_another_continuum": {"ωB97M-V in C-PCM": -8.6}}], "free_energy's_parts_kJ_per_mol": {"ωB97M-V energy in a vacuum": -1290.0, "ωB97M-V SMD solvation": 144.7, "the protons' cited hydration": 1112.5, "B3LYP-D4 nuclear motion, with spin and symmetry": 78.8, "total with no outer waters": 46.0, "ωB97M-V change to the model with outer waters": -22.5, "total with 12 outer waters": 23.4}, "species": [{"species": "[TiO(SO₄)(H₂O)₄]", "spin": "singlet", "coordination_number": 6, "shape": "distorted octahedral", "opposite_each_other": ["H₂O and H₂O", "H₂O and O", "H₂O and sulfuryl O of SO₄"], "bonds_to_the_centre": [{"donor": "sulfuryl O of SO₄", "B3LYP-D4_lengths_Å": [1.952], "ωB97M-V_bond_orders": [0.61]}, {"donor": "O", "B3LYP-D4_lengths_Å": [1.632], "ωB97M-V_bond_orders": [2.01]}, {"donor": "H₂O", "B3LYP-D4_lengths_Å": [2.084, 2.097, 2.105, 2.354], "ωB97M-V_bond_orders": [0.38, 0.36, 0.36, 0.17]}], "ωB97M-V_charges_e": {"Ti": 1.42, "SO₄": -1.43, "O": -0.61, "H₂O, on average": 0.16}, "most_positive_proton": {"on": "O", "ωB97M-V_charge_e": 0.453, "B3LYP-D4_bond_length_Å": 0.971}, "ωB97M-V_levels_eV": {"highest filled": -10.232, "lowest empty": 0.236}, "ωB97M-V_dipole_D": 25.39, "ωB97M-V_SMD_solvation_energy_kJ_per_mol": -314.7, "B3LYP-D4_zero_point_energy_kJ_per_mol": 314.7, "symmetry_number": 1, "searched": {"relaxations by the learned potential": 660, "constitutions ranked by DFT": 86, "forms that DFT began to relax": 16}, "other_forms": [{"form": "[Ti(SO₄)(OH)₂(H₂O)₃]", "spin": "singlet", "shape": "octahedral", "donors": {"sulfuryl O of SO₄": 1, "OH": 2, "H₂O": 3}, "free_energy_above_it_with_no_outer_waters_kJ_per_mol": {"ωB97M-V": 0.4, "PBE0-D3(BJ)": -4.7, "r²SCAN-D4": -11.2, "LC-ωPBE-D3(BJ)": 5.0}}, {"form": "[Ti(SO₄)(OH)₂(H₂O)₂]", "spin": "singlet", "shape": "octahedral", "donors": {"sulfuryl O of SO₄": 2, "OH": 2, "H₂O": 2}, "free_energy_above_it_with_no_outer_waters_kJ_per_mol": {"ωB97M-V": -3.6, "PBE0-D3(BJ)": -5.6, "r²SCAN-D4": -10.5, "LC-ωPBE-D3(BJ)": 0.1}}], "forms_compared_with_outer_waters": {"about": "Each is from its own search, and as DFT left it. Their free energies are by ωB97M-V and the learned potential's vibrations, and are unsure by about 10 kJ/mol. ", "forms": [{"form": "[TiO(SO₄)(H₂O)₄]", "spin": "singlet", "shape": "octahedral", "donors": {"sulfuryl O of SO₄": 1, "O": 1, "H₂O": 4}, "free_energy_kJ_per_mol": 0}, {"form": "[Ti(SO₄)(OH)₂(H₂O)₃]", "spin": "singlet", "shape": "octahedral", "donors": {"sulfuryl O of SO₄": 1, "OH": 2, "H₂O": 3}, "free_energy_kJ_per_mol": 11}]}, "its_clusters_with_outer_waters": [{"hydrogen_bonds_given_to_the_outer_waters": 5, "hydrogen_bonds_taken_from_them": 6, "ωB97M-V_charge_on_them_e": 0.19, "B3LYP-D4_bonds_to_the_centre_Å": {"sulfuryl O of SO₄": [1.989], "O": [1.637], "H₂O": [2.019, 2.044, 2.086, 2.675]}, "ωB97M-V_chemical_potential_less_that_with_no_outer_waters_kJ_per_mol": -22.8}]}, {"species": "HSO₄⁻", "spin": "singlet", "the_ligands'_movable_protons_are_on": {"sulfuryl O": 1}, "most_positive_proton": {"on": "O", "ωB97M-V_charge_e": 0.426, "B3LYP-D4_bond_length_Å": 0.975}, "ωB97M-V_most_negative_donor's_charge_e": -1.05, "ωB97M-V_levels_eV": {"highest filled": -10.128, "lowest empty": 0.955}, "ωB97M-V_dipole_D": 4.09, "ωB97M-V_SMD_solvation_energy_kJ_per_mol": -285.1, "B3LYP-D4_zero_point_energy_kJ_per_mol": 70.0, "symmetry_number": 1, "searched": {"relaxations by the learned potential": 176, "constitutions ranked by DFT": 1, "forms that DFT began to relax": 2}, "its_clusters_with_outer_waters": [{"hydrogen_bonds_given_to_the_outer_waters": 1, "hydrogen_bonds_taken_from_them": 7, "ωB97M-V_charge_on_them_e": -0.15, "ωB97M-V_chemical_potential_less_that_with_no_outer_waters_kJ_per_mol": 0.4}, {"hydrogen_bonds_given_to_the_outer_waters": 1, "hydrogen_bonds_taken_from_them": 5, "ωB97M-V_charge_on_them_e": -0.09, "ωB97M-V_chemical_potential_less_that_with_no_outer_waters_kJ_per_mol": -2.5}, {"hydrogen_bonds_given_to_the_outer_waters": 1, "hydrogen_bonds_taken_from_them": 6, "ωB97M-V_charge_on_them_e": -0.1, "ωB97M-V_chemical_potential_less_that_with_no_outer_waters_kJ_per_mol": -0.9}]}, {"species": "[Ti(SO₄)₂(H₂O)₄]", "spin": "singlet", "coordination_number": 7, "shape": "pentagonal bipyramidal", "opposite_each_other": ["H₂O and sulfuryl O of SO₄"], "bonds_to_the_centre": [{"donor": "sulfuryl O of SO₄", "B3LYP-D4_lengths_Å": [1.809, 2.021, 2.024], "ωB97M-V_bond_orders": [1.02, 0.59, 0.59]}, {"donor": "H₂O", "B3LYP-D4_lengths_Å": [2.091, 2.091, 2.12, 2.123], "ωB97M-V_bond_orders": [0.42, 0.37, 0.39, 0.39]}], "ωB97M-V_charges_e": {"Ti": 1.52, "SO₄, on average": -1.2, "H₂O, on average": 0.22}, "most_positive_proton": {"on": "O", "ωB97M-V_charge_e": 0.454, "B3LYP-D4_bond_length_Å": 0.973}, "ωB97M-V_levels_eV": {"highest filled": -10.47, "lowest empty": -0.937}, "ωB97M-V_dipole_D": 30.02, "ωB97M-V_SMD_solvation_energy_kJ_per_mol": -424.3, "B3LYP-D4_zero_point_energy_kJ_per_mol": 361.2, "symmetry_number": 1, "searched": {"relaxations by the learned potential": 308, "constitutions ranked by DFT": 32, "forms that DFT began to relax": 9}, "other_forms": [{"form": "[Ti(HSO₄)₂(OH)₂(H₂O)₂]", "spin": "singlet", "shape": "octahedral", "donors": {"sulfuryl O of HSO₄": 2, "OH": 2, "H₂O": 2}, "the_ligands'_movable_protons_are_on": {"sulfuryl O": 2}, "free_energy_above_it_with_no_outer_waters_kJ_per_mol": {"ωB97M-V": -2.5, "PBE0-D3(BJ)": -3.1, "r²SCAN-D4": 9.3, "LC-ωPBE-D3(BJ)": -6.7}}, {"form": "[Ti(SO₄)₂(H₂O)₄]", "spin": "singlet", "shape": "octahedral", "donors": {"sulfuryl O of SO₄": 2, "H₂O": 4}, "free_energy_above_it_with_no_outer_waters_kJ_per_mol": {"ωB97M-V": 2.3, "PBE0-D3(BJ)": -6.1, "r²SCAN-D4": -1.9, "LC-ωPBE-D3(BJ)": -0.8}}, {"form": "[Ti(HSO₄)(SO₄)(OH)(H₂O)₃]", "spin": "singlet", "shape": "octahedral", "donors": {"sulfuryl O of SO₄": 1, "sulfuryl O of HSO₄": 1, "H₂O": 3, "OH": 1}, "the_ligands'_movable_protons_are_on": {"sulfuryl O": 1}, "free_energy_above_it_with_no_outer_waters_kJ_per_mol": {"ωB97M-V": -16.0, "PBE0-D3(BJ)": -20.4, "r²SCAN-D4": -10.6, "LC-ωPBE-D3(BJ)": -21.4}}], "B3LYP-D4_harmonic_wavenumbers_cm⁻¹": "35 40 51 61 107 130 145 167 180 197 210 221 223 231 254 265 278 295 308 327 333 354 363 377 393 411 416 434 441 480 500 534 556 559 566 609 632 639 666 668 686 792 829 885 893 929 1031 1164 1173 1229 1270 1524 1567 1580 1602 3233 3715 3719 3729 3769 3797 3810 3811", "B3LYP-D4_atoms_Å": "Ti 0.000 0.000 0.000; O 0.492 -1.738 -0.107; S 0.486 -3.079 -0.998; O 1.710 -3.762 -0.632; O -0.733 -3.771 -0.630; O 0.483 -2.579 -2.379; O -1.408 -0.151 1.441; S -0.514 0.112 2.669; O 0.772 0.313 1.845; O -0.423 -1.058 3.504; O -0.896 1.329 3.340; O -0.615 1.981 -0.269; O 0.427 0.033 -2.076; O -1.852 -0.482 -0.919; O 1.911 0.817 -0.227; H -0.050 2.616 -0.741; H -1.537 2.175 -0.509; H -0.087 0.605 -2.671; H 0.428 -0.892 -2.447; H -2.636 -0.407 -0.350; H -2.094 -0.138 -1.795; H 2.162 1.163 -1.100; H 2.272 1.401 0.461", "forms_compared_with_outer_waters": {"about": "Each is from its own search, and as DFT left it. Their free energies are by ωB97M-V and the learned potential's vibrations, and are unsure by about 10 kJ/mol. ", "forms": [{"form": "[Ti(SO₄)₂(H₂O)₄]", "spin": "singlet", "shape": "pentagonal bipyramidal", "donors": {"sulfuryl O of SO₄": 3, "H₂O": 4}, "free_energy_kJ_per_mol": 0}, {"form": "[Ti(HSO₄)(SO₄)(OH)(H₂O)₃]", "spin": "singlet", "shape": "octahedral", "donors": {"sulfuryl O of SO₄": 1, "sulfuryl O of HSO₄": 1, "H₂O": 3, "OH": 1}, "the_ligands'_movable_protons_are_on": {"sulfuryl O": 1}, "free_energy_kJ_per_mol": 12}, {"form": "[Ti(HSO₄)₂(OH)₂(H₂O)₂]", "spin": "singlet", "shape": "octahedral", "donors": {"sulfuryl O of HSO₄": 2, "OH": 2, "H₂O": 2}, "the_ligands'_movable_protons_are_on": {"sulfuryl O": 2}, "free_energy_kJ_per_mol": 37}]}, "its_clusters_with_outer_waters": [{"hydrogen_bonds_given_to_the_outer_waters": 6, "hydrogen_bonds_taken_from_them": 5, "ωB97M-V_charge_on_them_e": 0.39, "B3LYP-D4_bonds_to_the_centre_Å": {"sulfuryl O of SO₄": [1.866, 2.042, 2.085], "H₂O": [2.041, 2.043, 2.068, 2.089]}, "ωB97M-V_chemical_potential_less_that_with_no_outer_waters_kJ_per_mol": -48.3}], "the_first_cluster's_B3LYP-D4_atoms_Å": "Ti 0.000 0.000 0.000; O -0.344 -1.813 -0.274; S -0.041 -3.119 -1.079; O 1.091 -3.757 -0.429; O -1.262 -3.909 -1.034; O 0.280 -2.657 -2.449; O -1.487 0.434 1.330; S -0.782 0.040 2.636; O 0.526 -0.384 1.980; O -1.453 -1.062 3.282; O -0.586 1.201 3.486; O 0.489 1.982 -0.007; O 0.657 -0.027 -1.983; O -1.683 0.568 -1.060; O 2.029 -0.218 0.095; H 1.221 2.301 -0.655; H -0.251 2.608 -0.071; H 0.581 0.720 -2.640; H 0.464 -0.875 -2.435; H -2.560 0.158 -0.777; H -1.714 0.631 -2.052; H 2.583 -0.030 -0.712; H 2.531 0.133 0.897; O -3.930 -0.647 -0.501; H -3.873 -1.413 -1.135; H -4.718 -0.149 -0.766; O 2.925 -1.990 -3.354; H 3.109 -2.246 -4.270; H 2.016 -2.300 -3.164; O -1.840 -1.868 -4.169; H -1.060 -2.202 -3.679; H -1.811 -2.284 -5.064; O 0.410 1.918 -3.782; H 0.877 1.708 -4.606; H -0.531 1.654 -3.934; O -1.863 -2.994 -6.672; H -1.107 -2.732 -7.222; H -1.819 -3.963 -6.646; O -3.580 -2.741 -2.178; H -2.879 -3.236 -1.707; H -3.106 -2.409 -2.975; O -2.014 0.760 -3.717; H -1.981 -0.197 -3.991; H -2.900 1.081 -3.943; O 3.846 -3.176 -0.930; H 3.726 -2.778 -1.816; H 2.929 -3.380 -0.664; O 3.620 0.304 -2.003; H 4.557 0.205 -1.779; H 3.401 -0.455 -2.595; O 2.231 2.722 -1.737; H 2.802 1.931 -1.871; H 1.639 2.711 -2.516; O 3.370 0.767 2.118; H 2.819 1.516 2.464; H 4.196 1.174 1.816; O 1.728 2.751 3.042; H 0.891 2.266 3.206; H 1.530 3.323 2.284"}], "run_times": ["a search by a learned potential (OrbMol-v2, with a cheap continuum), with single points by B3LYP-D4 in C-PCM water in PySCF (22 atoms): 347 s on 16 vCPUs (AMD EPYC).", "relaxation of the likeliest forms by B3LYP-D4 in C-PCM water, in PySCF, 3 runs (19 to 22 atoms): 313 to 750 s each on 8 vCPUs (AMD EPYC).", "a search by a learned potential (OrbMol-v2, with a cheap continuum), with single points and forces by B3LYP-D4 in C-PCM water in PySCF, 3 runs (22 to 26 atoms): 429 to 1,162 s each on 16 vCPUs (AMD EPYC).", "a search by a learned potential (OrbMol-v2, with a cheap continuum), with single points by B3LYP-D4 in C-PCM water in PySCF, 2 runs (3 to 6 atoms): 18 to 49 s each on 8 vCPUs (AMD EPYC).", "relaxation of the likeliest forms by B3LYP-D4 in C-PCM water, in PySCF, 2 runs (3 to 6 atoms): 17 to 54 s each on 4 vCPUs (AMD EPYC).", "vibrations by B3LYP-D4 in C-PCM water, in PySCF, 2 runs (3 to 6 atoms): 5 to 44 s each on 4 vCPUs (AMD EPYC).", "def2-TZVPD single points in PySCF, in four functionals in SMD water, and in ωB97M-V also in C-PCM and a vacuum, 9 runs (3 to 22 atoms): 11 to 1,407 s each on 4 vCPUs (AMD EPYC, Intel Xeon).", "vibrations by B3LYP-D4 in C-PCM water, in PySCF, 7 runs (16 to 23 atoms): 424 to 1,991 s each on 16 vCPUs (AMD EPYC, Intel Xeon).", "a search for forms with more bound waters by a learned potential (OrbMol-v2, with a cheap continuum), with single points by B3LYP-D4 in C-PCM water in PySCF, 2 runs (22 to 26 atoms): 101 to 110 s each on 8 vCPUs (AMD EPYC, Intel Xeon).", "a search of outer waters by a learned potential (OrbMol-v2, with a cheap continuum), 8 runs (42 to 59 atoms): 442 to 1,518 s each on 32 vCPUs (AMD EPYC, Intel Xeon).", "relaxation with outer waters by B3LYP-D4 in C-PCM water, in PySCF, 7 runs (42 to 55 atoms): 547 to 1,600 s each on 16 vCPUs (AMD EPYC, Intel Xeon).", "a search of outer waters by a learned potential (OrbMol-v2, with a cheap continuum), with a closed-shell stand-in for the centre, 5 runs (55 to 59 atoms): 859 to 2,141 s each on 32 vCPUs (AMD EPYC, Intel Xeon).", "def2-TZVPD single points in PySCF, in three functionals in SMD water, 5 runs (55 to 59 atoms): 996 to 2,532 s each on 32 vCPUs (AMD EPYC, Intel Xeon).", "vibrations with outer waters by B3LYP-D4 in C-PCM water, in PySCF, 10 runs (42 to 59 atoms): 1,261 to 4,033 s each on 32 vCPUs (AMD EPYC, Intel Xeon).", "def2-TZVPD single points in PySCF, in three functionals in SMD water, 3 runs (42 atoms): 428 to 828 s each on 16 vCPUs (AMD EPYC).", "relaxation of the likeliest forms by B3LYP-D4 in C-PCM water, in PySCF, 2 runs (23 atoms): 225 to 944 s each on 16 vCPUs (AMD EPYC).", "def2-TZVPD single points in PySCF, in four functionals in SMD water, and in ωB97M-V also in C-PCM and a vacuum, 5 runs (23 atoms): 792 to 1,252 s each on 8 vCPUs (AMD EPYC, Intel Xeon).", "relaxation with outer waters by B3LYP-D4 in C-PCM water, in PySCF, 6 runs (59 atoms): 1,094 to 3,226 s each on 32 vCPUs (AMD EPYC, Intel Xeon)."]}